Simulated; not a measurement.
{"formula": "Sr3Bi2", "space_group": "R-3c", "property": "Bader charges", "method": {"name": "r²SCAN+rVV10, with Bader's analysis of the density", "program": "our DFT code", "known_error": "In our tests on over 100 crystals, our DFT code's and VASP's mean charges of an element differed by 0.01 e in the median, and by about 0.3 e at most, in perchlorates, where our DFT code's match a calculation with all the electrons."}, "notes": ["A Bader charge is not an oxidation state: in a salt it's usually smaller, and in an alloy it also counts how the atoms share the space.", "Our own script averages the atoms' charges, and gives any maximum of the density on a bond between two like atoms of a non-metal or metalloid to those atoms.", "The values leave out spin–orbit coupling.", "The remaining notes are on the crystal's structure and ground state.", "The ground state's two gaps alone don't show whether spin–orbit coupling has inverted the bands.", "Without spin–orbit coupling, the gap in r²SCAN+rVV10 of a compound of Pb, Bi or Po can be far wider than the real one, as it is in PbTe and Bi₂Te₃.", "With spin–orbit coupling a gap in r²SCAN+rVV10 is usually too narrow, unless the bands are inverted, so it needn't be nearer the real one than the gap without."], "caution": "The crystal's structure or ground state is in some doubt; see the notes after the results.", "structure": {"cell": {"a": 8.549, "c": 21.587}, "sites": [["Sr", "18e", 0.2877, 0, 0.25], ["Bi", "12c", 0, 0, 0.1407]], "relaxed_in": "r²SCAN+rVV10", "starting_structure": "a calculated one from the Alexandria database"}, "values": {"mean_charges_e": {"Sr": 1.39, "Bi": -2.09}, "mean_basin_volumes_Å3": {"Sr": 25.5, "Bi": 75.5}}, "ground_state": {"method": "r²SCAN+rVV10", "program": "our DFT code", "energy_above_hull_meV_per_atom": 100, "magnetic_order": "none"}, "notes_on_the_results": {"notes": ["The remaining notes are on the crystal's structure and ground state.", "The crystal lies 100 meV per atom above another structure of this formula, one built by analogy with a form of Sr₃Pt₂, in space group R-3."]}, "run_times": {"this_property": ["Our DFT code, r²SCAN+rVV10 single point with Bader charges (10 atoms, 108 k-points): 46 s on 4 vCPUs (Intel Xeon)."]}}